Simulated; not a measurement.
{"formula": "Cu3Au", "space_group": "Pm-3m", "property": "the elastic constants, and the bulk, shear and Young's moduli, in a hybrid", "method": {"name": "small strains in a hybrid, starting from the crystal as relaxed in r²SCANh", "program": "dft", "run_in": "r²SCANh", "as_run": ["The DFT code strained the relaxed crystal in r²SCANh. Its stresses are corrected for a coarse k-mesh by runs of r²SCAN. r²SCAN has next to no gap there, so that correction is rough. With unscreened exchange a metal's shear constants may be further off."], "in_general": "The crystal is strained slightly along each independent direction, in the hybrid that relaxed it and its own magnetic order. Each cell's atoms are relaxed on a coarse k-mesh, and r²SCAN's change of stress on a fine one corrects for that, except in a magnetic or correlated insulator, or where a strain nearly closes r²SCAN's gap. The moduli are Hill's means at 0 K. The DFT code relaxes the crystal and each strained cell's atoms, and gives the stresses. Our own scripts combine them and fit the constants.", "caveats": ["Those differ slightly, which adds to the error of any difference between the runs, and can by itself fail a check."]}, "caution": "Some of these results are doubtful; see the notes after them.", "structure": {"cell": {"a": 3.736}, "sites": [["Cu", "3c", 0, 0.5, 0.5], ["Au", "1a", 0, 0, 0]], "relaxed_in": "r²SCANh", "starting_structure": "a measured one from the Crystallography Open Database"}, "values": {"bulk_modulus_in_GPa": 156, "shear_modulus_in_GPa": 48, "Young's_modulus_in_GPa": 131}, "notes_on_the_results": {"notes": ["The DFT code strained the relaxed crystal in r²SCANh. Its stresses are corrected for a coarse k-mesh by runs of r²SCAN. r²SCAN has next to no gap there, so that correction is rough. With unscreened exchange a metal's shear constants may be further off.", "Elastic constants in GPa (atoms relaxed under strains of about 2%): C₁₁ = 190, C₁₂ = 139, C₄₄ = 74.4.", "A polycrystal, by Hill's mean: bulk modulus 156 GPa, shear modulus 48.4 GPa, Young's modulus 131 GPa, Poisson's ratio 0.36.", "With 686 k-points on the coarse mesh in place of 500, the bulk and shear moduli are 156 and 52.1 GPa, and single strains' stiffnesses move by up to 22%.", "Held at the hybrid's lattice and not its own, and with its atoms relaxed, r²SCAN gives a bulk modulus of 160 GPa and a shear modulus of 51.2 GPa."], "on_the_method": {"caveats": ["With 686 k-points on the coarse mesh in place of 500, the bulk and shear moduli are 156 and 52.1 GPa, and single strains' stiffnesses move by up to 22%."]}}, "run_times": {"this_calculation": ["r²SCAN relaxation in a fixed cell for the elastic constants, 3 runs (4 atoms, 20×20×20 k-mesh, 1 step): 5 to 39 s each on 16 vCPUs, summing to 64 s.", "r²SCANh relaxation in a fixed cell for the elastic constants, 2 runs (4 atoms, 500 k-points, 1 step): 60 s to 2.1 min each on 16 vCPUs (AMD EPYC).", "r²SCAN single point for the elastic constants, 4 runs (4 atoms): from 5 s (500 k-points) to 6 s (686 k-points) on 4 vCPUs (AMD EPYC), summing to 22 s.", "r²SCAN single point for the elastic constants, 2 runs (4 atoms, 20×20×20 k-mesh): 16 to 29 s each on 16 vCPUs.", "r²SCANh single point for the elastic constants, 2 runs (4 atoms, 686 k-points): 52 s to 1.9 min each on 16 vCPUs (AMD EPYC).", "Together these used 2.1 vCPU-hours."]}}